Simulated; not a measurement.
{"property": "core-level binding energies and their shifts (XPS)", "surface": "Mo(110), with half a layer of O in threefold hollows (2×1)", "species": "Hf(NEtMe)4 (tetrakis(ethylmethylamido)hafnium), after a reaction on the surface. It is split into C9H24HfN3 (bonded to the surface's Mo and O) and C3H8N (bonded to the surface's Mo). Within the adsorbate 1 Hf–N bond opened.", "structure_from": "r²SCAN+rVV10 in our DFT code relaxed it, after a search with a learned potential. That search was for the whole adsorbate and met this product on the way, so other products may lie lower, and the barrier to it wasn't calculated. In that functional it lies at -3.81 eV from the clean slab and the free adsorbate.", "series": ["Core levels of the products of the adsorption of compounds of Hf on Mo(110), with half a layer of O in threefold hollows (2×1), changing the ligands", "Core levels of the products of the adsorption of Hf(NEtMe)4 on metals with adsorbed O, changing the metal, with its usual cover of O", "Core levels of the products of the adsorption of Hf(NEtMe)4 on the metals, nitrides and oxides that meet in selective deposition, changing the surface"], "slab": "The slab was cut from the bulk crystal, with 4 atomic layers. The lowest 2 are held at the bulk's places. Its pattern was then repeated in a wider cell. Here its cell has 104 Mo, 13 O, Hf, 12 C, 4 N and 32 H in all, on 1.82 nm², which makes 0.55 of the added species per nm². The pattern of O is borrowed from W(110).", "definition": "A binding energy is the energy that takes one electron out of that atom's core shell, with the other electrons relaxed and the nuclei held, as in the main line of an X-ray photoelectron spectrum (XPS). It counts from the Fermi level. For a shift from a gas, the clean face's work function is added. A shift is this line less the other, so that a positive one is a higher binding energy. Its initial-state part is the change in the depth of the shell's Kohn–Sham level without a hole, and its final-state part is the rest, which is negative where the hole is better screened. Satellites, multiplets and vibrations are left out.", "method": "Plane-wave PAW DFT in VASP 6.6.1, in r²SCAN, RPBE and PBEsol, all on that one structure, with a cutoff of 450 eV, real-space projectors, Gaussian smearing of 0.15 eV, a shifted 3×3 mesh, and the Coulomb kernel cut off across the vacuum. The PAW files are Mo_sv, O, Hf_sv_GW, C, N_GW and H. Each energy is the difference of two self-consistent total energies, with and without the hole (ΔSCF). The hole is spherical and has no spin, and the rest of the core is frozen. The runs have no spin. The electron goes to the Fermi level. Our own classical correction, for a charge and its mirror image with the calculated dipole, takes out the repulsion of the hole's periodic images. Charges are Bader's, from critic2, and count the hole's own. They're only a rough guide to a shift, since a hole makes its atom's basin swell, and the border between two atoms of one element moves easily. So a species' gain of Bader electrons overstates what the hole draws from the slab, most of all where its atom is bonded to the surface. A bond here is a distance within about 0.4 Å of the sum of two covalent radii.", "scale": "The calculation gives only differences, so each functional is made to match one measured line of each element, which no shift depends on: Hf 4f7/2 at 14.2 eV from the Fermi level in hafnium (as given by the X-Ray Data Booklet); N 1s at 405.52 eV in NH3 gas (as given by Jana and Herbert, 2023); C 1s at 290.84 eV in CH4 gas (as given by Wang and Chong, 2025); Mo 3d5/2 at 227.9 eV from the Fermi level in molybdenum (as given by the X-Ray Data Booklet); O 1s at 539.9 eV in H2O gas (as given by Ozaki et al., 2016).", "known_errors": "Our lab check was on faces of metals, clean and with atoms or small molecules. r²SCAN missed 19 measured shifts of the substrate's own top atoms by 0.07 eV on average, or 20% of their mean size (RPBE by 0.06 eV and PBEsol by 0.06 eV), and by 0.1 at most, and had the right sign in 15 of the 15 of 0.2 eV or more. It missed 34 binding energies by 0.20 eV on average, or 0.05% (RPBE by 0.26 eV and PBEsol by 0.27 eV), and by 0.7 at most. In a change of those from one species or surface to another it missed by 0.29 eV, or 23% of the changes' mean size. That met our own marks. It had no case like this one, with such a species on this sort of substrate, so these values' errors may be larger. A transition metal's own line in a compound is less sure: r²SCAN missed 6 measured shifts of Ti, Cr, Fe and Co between gases by 0.45 eV on average, or 18% (HSE06 by 0.30 eV). The scale of Hf is set in a metallic crystal, and carries over to other materials less well. On such scales r²SCAN's binding energies of gases were off from measurements by -0.1 to +0.1 eV for Sn, -1.2 to -0.3 eV for Ti, -1.1 to -0.3 eV for Cr, +0.3 to +0.4 eV for Fe and +0.2 to +0.9 eV for Co (at most 0.3%), and no other element was tested. A distance between such a line and another element's has that error too, and shifts between like compounds should be surer. On the molecules by which we chose the PAW files, r²SCAN's shifts differed on average from those of all-electron PySCF, whose whole core relaxes, by 0.04 eV for Hf (2%; 3 molecules; 0.25 eV in the final-state part alone), 0.04 eV for N (1%; 8 molecules; 0.02 eV in the final-state part alone), 0.05 eV for C (1%; 10 molecules; 0.03 eV in the final-state part alone), 0.17 eV for Mo (3%; 4 molecules; 0.04 eV in the final-state part alone) and 0.03 eV for O (2%; 8 molecules; 0.05 eV in the final-state part alone). In tests on Al, Cu or Ru, a line moved by 0.02 eV on average and 0.07 at most with the holes twice as far apart, at the same coverage (6 holes, in PBEsol); by 0.01 eV on average and 0.02 at most with a finer k-mesh (6 holes, in PBEsol); by 0.04 eV on average and 0.14 at most with a cutoff of 600 eV and exact projectors (6 holes, in r²SCAN). At the top of a tall species the holes' distance moved one by 0.11 eV. No thicker slab of a metal was tested. No shift of a surface species from a free molecule was checked against measurements, and such a one also has the error of the face's vacuum level. The lines are for this coverage, and include the field of the species in the other cells. In three PBEsol tests outside metals, a quarter of the coverage moved a line by 0.14 to 0.37 eV, or 14 to 27% of the species' change to the vacuum level. A line also depends on its structure: bonds 0.02 Å shorter moved one molecule's Hf 4f by 0.22 eV.", "not_calculated": "The lines of 2 further sorts of atom in or beside the species.", "substrate": {"about": "Its own lines are of a hole in a supercell of 64 atoms of the bulk crystal, at the slab's calculated lattice. The scales' crystals have lattices of their own, so even a pure metal's line can differ a little from the one that sets its scale.", "binding_energy_eV": {"Mo 3d5/2": {"r²SCAN": 227.9, "RPBE": 227.9, "PBEsol": 227.9}}, "clean_face's_work_function_eV": {"r²SCAN": 5.09, "RPBE": 4.9, "PBEsol": 5.16}, "work_function_with_the_species_in_r²SCAN_eV": 3.88}, "lines": [{"line": "Hf 4f7/2", "atom": "Hf1", "which_is": "Hf in C9H24HfN3, bonded to 3 N, and to 2 O of the surface", "atoms_like_it_with_itself": 1, "bond_lengths_ang": {"N": [2.03, 2.04, 2.18], "surface O": [2.08, 2.23]}, "height_over_the_clean_face's_outermost_heavy_atom_ang": 1.8, "binding_energy_eV": {"r²SCAN": 15.61, "RPBE": 15.47, "PBEsol": 15.3}, "shifts": [{"from": "free Hf(NEtMe)4's Hf bonded to 4 N", "eV": {"r²SCAN": 0.57, "RPBE": 0.43, "PBEsol": 0.6}, "initial-state_part_in_r²SCAN_eV": 2.35, "final-state_part_in_r²SCAN_eV": -1.78}], "in_r²SCAN": {"bader_charge_without_and_with_the_hole_e": [2.39, 2.31], "species'_gain_of_bader_electrons_with_the_hole": 0.76, "correction_for_the_hole's_images_already_included_eV": -0.02}}, {"line": "N 1s", "atom": "N2", "which_is": "N in C3H8N, bonded to 2 C, and to 2 Mo of the surface", "atoms_like_it_with_itself": 1, "bond_lengths_ang": {"C": [1.46, 1.48], "surface Mo": [2.14, 2.21]}, "height_over_the_clean_face's_outermost_heavy_atom_ang": 0.7, "binding_energy_eV": {"r²SCAN": 398.08, "RPBE": 398.16, "PBEsol": 398.33}, "shifts": [{"from": "free Hf(NEtMe)4's N bonded to 2 C and Hf", "eV": {"r²SCAN": 0.42, "RPBE": 0.37, "PBEsol": 0.55}, "initial-state_part_in_r²SCAN_eV": 2.76, "final-state_part_in_r²SCAN_eV": -2.34}], "in_r²SCAN": {"bader_charge_without_and_with_the_hole_e": [-1.18, -1.18], "species'_gain_of_bader_electrons_with_the_hole": 0.61, "correction_for_the_hole's_images_already_included_eV": -0.01}}, {"line": "C 1s", "atom": "C3", "which_is": "C in C3H8N, bonded to 3 H and N", "atoms_like_it_with_itself": 1, "bond_lengths_ang": {"H": [1.1, 1.1, 1.1], "N": [1.46]}, "height_over_the_clean_face's_outermost_heavy_atom_ang": 1.6, "binding_energy_eV": {"r²SCAN": 285.06, "RPBE": 285.05, "PBEsol": 285.01}, "shifts": [{"from": "free Hf(NEtMe)4's C bonded to 3 H and N (the mean of 4 such atoms, at 290.79 eV in r²SCAN, which lie from 290.73 to 290.92)", "eV": {"r²SCAN": -0.63, "RPBE": -0.74, "PBEsol": -0.6}, "initial-state_part_in_r²SCAN_eV": 1.6, "final-state_part_in_r²SCAN_eV": -2.23}], "in_r²SCAN": {"bader_charge_without_and_with_the_hole_e": [0.34, -0.79], "species'_gain_of_bader_electrons_with_the_hole": 0.5, "correction_for_the_hole's_images_already_included_eV": -0.01}}, {"line": "N 1s", "atom": "N4", "which_is": "N in C9H24HfN3, bonded to 2 C and Hf, and to Mo of the surface", "atoms_like_it_with_itself": 1, "bond_lengths_ang": {"C": [1.47, 1.49], "Hf": [2.18], "surface Mo": [2.44]}, "height_over_the_clean_face's_outermost_heavy_atom_ang": 1.5, "binding_energy_eV": {"r²SCAN": 398.07, "RPBE": 398.13, "PBEsol": 398.26}, "shifts": [{"from": "free Hf(NEtMe)4's N bonded to 2 C and Hf", "eV": {"r²SCAN": 0.42, "RPBE": 0.34, "PBEsol": 0.48}, "initial-state_part_in_r²SCAN_eV": 2.54, "final-state_part_in_r²SCAN_eV": -2.12}], "in_r²SCAN": {"bader_charge_without_and_with_the_hole_e": [-1.27, -1.2], "species'_gain_of_bader_electrons_with_the_hole": 0.48, "correction_for_the_hole's_images_already_included_eV": -0.02}}, {"line": "N 1s", "atom": "N5", "which_is": "N in C9H24HfN3, bonded to 2 C and Hf", "atoms_like_it_with_itself": 2, "bond_lengths_ang": {"C": [1.46, 1.46], "Hf": [2.04]}, "height_over_the_clean_face's_outermost_heavy_atom_ang": 3.1, "binding_energy_eV": {"r²SCAN": 397.8, "RPBE": 397.83, "PBEsol": 397.95}, "shifts": [{"from": "free Hf(NEtMe)4's N bonded to 2 C and Hf", "eV": {"r²SCAN": 0.14, "RPBE": 0.04, "PBEsol": 0.17}, "initial-state_part_in_r²SCAN_eV": 1.58, "final-state_part_in_r²SCAN_eV": -1.44}], "in_r²SCAN": {"bader_charge_without_and_with_the_hole_e": [-1.3, -1.2], "species'_gain_of_bader_electrons_with_the_hole": 0.45, "range_of_the_like_atoms'_initial-state_shifts_from_this_one_eV": [0.0, 0.09], "correction_for_the_hole's_images_already_included_eV": -0.09}}, {"line": "C 1s", "atom": "C6", "which_is": "C in C3H8N, bonded to 2 H, N and C", "atoms_like_it_with_itself": 1, "bond_lengths_ang": {"H": [1.1, 1.1], "N": [1.48], "C": [1.52]}, "height_over_the_clean_face's_outermost_heavy_atom_ang": 1.7, "binding_energy_eV": {"r²SCAN": 285.17, "RPBE": 285.17, "PBEsol": 285.17}, "shifts": [{"from": "free Hf(NEtMe)4's C bonded to 2 H, N and C", "eV": {"r²SCAN": -0.55, "RPBE": -0.66, "PBEsol": -0.51}, "initial-state_part_in_r²SCAN_eV": 1.64, "final-state_part_in_r²SCAN_eV": -2.19}], "in_r²SCAN": {"bader_charge_without_and_with_the_hole_e": [0.3, -0.77], "species'_gain_of_bader_electrons_with_the_hole": 0.49, "correction_for_the_hole's_images_already_included_eV": -0.02}}, {"line": "C 1s", "atom": "C7", "which_is": "C in C3H8N, bonded to 3 H and C", "atoms_like_it_with_itself": 1, "bond_lengths_ang": {"H": [1.09, 1.09, 1.09], "C": [1.52]}, "height_over_the_clean_face's_outermost_heavy_atom_ang": 2.8, "binding_energy_eV": {"r²SCAN": 284.71, "RPBE": 284.77, "PBEsol": 284.71}, "shifts": [{"from": "free Hf(NEtMe)4's C bonded to 3 H and C", "eV": {"r²SCAN": -0.3, "RPBE": -0.39, "PBEsol": -0.24}, "initial-state_part_in_r²SCAN_eV": 1.32, "final-state_part_in_r²SCAN_eV": -1.62}], "in_r²SCAN": {"bader_charge_without_and_with_the_hole_e": [0.02, -1.11], "species'_gain_of_bader_electrons_with_the_hole": 0.42, "correction_for_the_hole's_images_already_included_eV": -0.07}}, {"line": "C 1s", "atom": "C8", "which_is": "C in C9H24HfN3, bonded to 2 H, N and C", "atoms_like_it_with_itself": 3, "bond_lengths_ang": {"H": [1.09, 1.1], "N": [1.46], "C": [1.53]}, "height_over_the_clean_face's_outermost_heavy_atom_ang": 4.5, "doubt": "With a hole in every cell the work function is under 2 eV, so the species probably draws too many electrons. In one such test, putting the holes twice as far apart cut those by 30%, and the line by 0.11 eV. The hole draws much of an electron from the slab, although it lies over 4 Å above the surface. That state may be weak in a spectrum, whose main line would then lie higher.", "binding_energy_eV": {"r²SCAN": 285.94, "RPBE": 285.98, "PBEsol": 285.94}, "shifts": [{"from": "free Hf(NEtMe)4's C bonded to 2 H, N and C", "eV": {"r²SCAN": 0.22, "RPBE": 0.15, "PBEsol": 0.26}, "initial-state_part_in_r²SCAN_eV": 1.42, "final-state_part_in_r²SCAN_eV": -1.2}], "in_r²SCAN": {"bader_charge_without_and_with_the_hole_e": [0.4, -0.73], "species'_gain_of_bader_electrons_with_the_hole": 0.42, "range_of_the_like_atoms'_initial-state_shifts_from_this_one_eV": [-0.04, 0.15], "correction_for_the_hole's_images_already_included_eV": -0.21}}, {"line": "Mo 3d5/2", "atom": "Mo9", "which_is": "surface Mo bonded to O and 10 Mo, and to N of the species", "atoms_like_it_with_itself": 2, "bond_lengths_ang": {"O": [2.18], "Mo": "2.56 to 3.35", "species N": [2.44]}, "height_over_the_clean_face's_outermost_heavy_atom_ang": -0.9, "binding_energy_eV": {"r²SCAN": 227.99, "RPBE": 227.95, "PBEsol": 227.96}, "shifts": [{"from": "the substrate's own line", "eV": {"r²SCAN": 0.1, "RPBE": 0.06, "PBEsol": 0.07}, "initial-state_part_in_r²SCAN_eV": 0.27, "final-state_part_in_r²SCAN_eV": -0.17}], "in_r²SCAN": {"bader_charge_without_and_with_the_hole_e": [0.45, 0.01], "range_of_the_like_atoms'_initial-state_shifts_from_this_one_eV": [0.0, 0.09], "correction_for_the_hole's_images_already_included_eV": 0.0}}, {"line": "O 1s", "atom": "O10", "which_is": "surface O bonded to 3 Mo, and to Hf of the species", "atoms_like_it_with_itself": 2, "bond_lengths_ang": {"Mo": [2.05, 2.07, 2.18], "species Hf": [2.23]}, "height_over_the_clean_face's_outermost_heavy_atom_ang": 0.1, "binding_energy_eV": {"r²SCAN": 530.61, "RPBE": 530.64, "PBEsol": 530.88}, "in_r²SCAN": {"bader_charge_without_and_with_the_hole_e": [-1.21, -0.81], "range_of_the_like_atoms'_initial-state_shifts_from_this_one_eV": [0.0, 0.28], "correction_for_the_hole's_images_already_included_eV": 0.0}}, {"line": "Mo 3d5/2", "atom": "Mo11", "which_is": "surface Mo bonded to 2 O and 10 Mo, and to N of the species", "atoms_like_it_with_itself": 1, "bond_lengths_ang": {"O": [2.08, 2.09], "Mo": "2.56 to 3.28", "species N": [2.21]}, "height_over_the_clean_face's_outermost_heavy_atom_ang": -1.0, "binding_energy_eV": {"r²SCAN": 228.38, "RPBE": 228.34, "PBEsol": 228.34}, "shifts": [{"from": "the substrate's own line", "eV": {"r²SCAN": 0.49, "RPBE": 0.44, "PBEsol": 0.44}, "initial-state_part_in_r²SCAN_eV": 0.55, "final-state_part_in_r²SCAN_eV": -0.06}], "in_r²SCAN": {"bader_charge_without_and_with_the_hole_e": [0.83, 0.36], "correction_for_the_hole's_images_already_included_eV": 0.0}}], "agreement_of_the_functionals": {"shifts_whose_sign_they_agree_on": 8, "shifts_whose_sign_they_disagree_on": 0, "other_shifts_within_0.1_eV_of_zero_in_one_or_more": 2, "their_mean_span": "0.12 eV, or 33% of the shifts' mean size"}, "clean_face's_top_atoms'_binding_energies_in_r²SCAN_eV": ["O bonded to 3 Mo, 0.0 Å deep: 530.12", "Mo bonded to 2 O and 10 Mo, 1.1 Å deep: 228.29", "Mo bonded to O and 10 Mo, 1.2 Å deep: 228.05", "Mo bonded to 14 Mo, 3.4 Å deep: 228.01"], "structure": {"about": "In Å, with z along the outward normal. The atoms with lines are numbered, and the rest of the species and the slab's nearest atoms follow.", "cell_ang": [[13.704, 0.0, 0.0], [-5.41, 13.261, 0.0], [0.0, 0.0, 25.0]], "atoms": ["Hf1 0.00 0.00 0.00", "N2 -3.87 -1.46 -1.06", "C3 -2.96 -2.26 -0.25", "N4 1.81 1.16 -0.35", "N5 -1.04 1.21 1.27", "C6 -4.92 -0.94 -0.15", "C7 -4.41 -0.09 1.00", "C8 -1.47 1.02 2.65", "Mo9 1.47 0.86 -2.75", "O10 1.06 -1.00 -1.68", "Mo11 -3.03 -0.34 -2.77", "C -0.67 1.84 3.67", "C -1.48 2.50 0.75", "H 0.39 1.58 3.63", "H -0.75 2.91 3.48", "H -1.03 1.65 4.68", "H -2.53 1.29 2.74", "H -1.40 -0.04 2.90", "H -1.24 2.59 -0.32", "H -2.58 2.60 0.83", "H -1.01 3.35 1.25", "C -0.34 -4.09 1.33", "C 0.47 -3.03 0.59", "N 0.33 -1.67 1.10", "C 0.75 -1.56 2.48", "H -1.39 -3.80 1.40", "H 0.04 -4.26 2.34", "H -0.29 -5.03 0.79", "H 1.53 -3.32 0.59", "H 0.15 -3.04 -0.47", "H 0.06 -2.08 3.17", "H 0.79 -0.52 2.80", "H 1.75 -1.99 2.63", "H -3.68 0.63 0.64", "H -3.97 -0.68 1.80", "H -5.25 0.47 1.43", "H -5.51 -1.80 0.22", "H -5.63 -0.34 -0.74", "H -2.51 -1.67 0.56", "H -2.11 -2.63 -0.84", "H -3.47 -3.13 0.18", "C 3.49 0.55 1.48", "C 3.04 0.41 0.03", "C 1.82 2.49 0.28", "H 4.31 -0.16 1.65", "H 2.69 0.31 2.17", "H 3.86 1.55 1.71", "H 2.90 -0.64 -0.20", "H 3.88 0.76 -0.61", "H 2.75 3.02 0.08", "H 1.69 2.41 1.36", "H 1.01 3.10 -0.11", "Mo -0.48 -1.33 -2.99", "Mo 2.03 -2.33 -2.95", "O -3.91 1.26 -1.77", "O -1.35 0.07 -1.59", "Mo -4.69 -2.29 -2.85", "O 3.67 -1.93 -1.82", "Mo -2.09 -3.37 -3.01", "O 2.25 4.29 -1.84", "Mo -5.52 0.76 -2.94", "Mo 3.13 2.80 -2.95", "O -2.45 -4.99 -1.80", "Mo 4.01 -0.28 -2.98", "O -5.00 -4.00 -1.74", "Mo -0.99 1.72 -2.97", "O 4.76 3.21 -1.80", "O 0.09 -5.96 -1.80", "Mo 1.01 2.23 -5.17", "Mo -2.62 -1.83 -5.15", "Mo -3.32 1.24 -5.13", "Mo 0.40 -4.37 -2.99", "O -6.42 2.20 -1.80", "Mo -7.17 -1.30 -3.00", "Mo 1.72 -0.82 -5.11", "Mo 0.59 3.80 -2.93"]}, "run_times": ["the ground state of a slab in VASP, in PBEsol and then RPBE and then r²SCAN (166 atoms): 7,728 s on 32 vCPUs (Intel Xeon).", "a core hole of a slab in VASP, in PBEsol and then RPBE and then r²SCAN, 11 runs (166 atoms): 6,164 to 12,991 s each on 32 vCPUs (AMD EPYC, Intel Xeon)."]}